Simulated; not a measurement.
{"material": "amorphous As₁₇Te₆₄Se₁₉", "nominal_atomic_percent": {"As": 17.0, "Se": 19.0, "Te": 64.0}, "how_its_cells_were_made": "A learned potential (a NEP) cooled 6 melts of about 100 atoms (starting temperature 1200 K) at 0.7 K/ps, under 0.3 GPa, and another, PET-MAD, annealed them. VASP, in r²SCAN+rVV10 without spin, then relaxed each glass's atoms and volume at 0 K. The melts were cooled under a load, which was chosen to bring six trial glasses near their measured densities. So fast a quench leaves more disorder than a real glass has, and the composition may really crystallise or unmix.", "cells": 6, "density": {"method": "The volume that VASP's r²SCAN+rVV10 gave after the learned potential's quench.", "known_error": "It was about 4% under the measured density in 32 chalcogenide glasses and films.", "g_per_cm3": 5.38}, "thermal_conductivity": {"method": "Calculated by the harmonic theory of Allen and Feldman, in r²SCAN+rVV10 without spin, by our plane-wave PAW DFT code. That relaxed each cell's atoms again at its volume, to 0.003 eV/Å, and found its force constants by perturbation theory, at 300 eV and Γ. They were interpolated to 4×4×4 wavevectors, with the long-ranged forces of the Born charges. Those forces are left out in cells 1, 2, 4 and 6, where the filled and empty levels at that k-point, which may be a defect's, lie within 0.5 eV, and the levels there are smeared by 0.05 eV. A mode's diffusivity sums its couplings to the others by the heat flux, and we gave that sum's delta function a Gaussian's standard deviation of 0.27 to 0.28 meV, which is four spacings of the lower half of the modes. The modes have Bose–Einstein statistics, and the structure is frozen at every temperature. Anharmonicity, the long free paths of sound waves, any electrons' heat and a film's interfaces are left out.", "known_error": "It usually reads low, and it failed its check on changes. For about 35 chalcogenide glasses and films at room temperature, it gave a median of about 0.75 of the measured value, and 0.6 to 1.15 for eight in ten. Most bulk selenides read about 0.7, as did Ge₂Sb₂Te₅, the best-measured film, while one laboratory's films and two Te-rich glasses mostly read high. It followed the changes among bulk Ge–Ga–Se glasses, but among like tellurides it did worse than assuming none. Other temperatures are unchecked, and many such glasses soften or crystallise below 600 K.", "numerical_tests": "In tests on about ten chalcogenide cells, another k-point moved the value at 300 K by up to 4%, and the recommended 500 eV by about 1% at most. Leaving out the Born charges' forces lowered it by 2 to 6%. VASP's force constants, with our own sum, gave 7% more in one cell. Twice the atoms moved GeSe₂'s by −1 ± 3%.", "cautions": ["Some of these results are doubtful; see the notes after them."], "at_300_k_w_per_m_k": 0.134, "its_standard_error_over_the_cells": 0.003, "by_cell_at_300_k_w_per_m_k": {"1": 0.141, "2": 0.133, "3": 0.138, "4": 0.137, "5": 0.124, "6": 0.129}, "thermal_diffusivity_at_300_k_mm2_per_s": 0.112, "by_temperature_w_per_m_k": {"100 K": 0.127, "150 K": 0.131, "200 K": 0.132, "250 K": 0.133, "300 K": 0.134, "400 K": 0.134, "500 K": 0.134, "600 K": 0.134}, "notes_on_the_results": {"cautions": ["In cells 1 and 2, some interpolated modes away from Γ are imaginary, and are left out."]}}, "minimum_thermal_conductivity": {"method": "Cahill and Pohl's formula, for comparison, with the speeds of sound from Voigt's averages of VASP's r²SCAN+rVV10 elastic constants. For those a learned potential proposed how the ions follow a strain.", "known_error": "It reads high. For about 35 chalcogenides, the value at 300 K was a median 1.3 times the measured one, and 1.1 to 2.1 for eight in ten. Such cells' Young's moduli average about 14% under the measured ones, so the speeds are probably a little low.", "longitudinal_and_transverse_speeds_km_per_s": [2.13, 1.14], "at_300_k_w_per_m_k": 0.23, "at_high_temperature_w_per_m_k": 0.23}, "thermodynamics": {"method": "Our harmonic sums over the same r²SCAN+rVV10 modes of our DFT code, at constant volume.", "known_error": "They weren't checked against measurements. They leave out anharmonicity, expansion, the glass transition and the configurational entropy.", "heat_capacity_j_per_g_k": {"100 K": 0.184, "150 K": 0.205, "200 K": 0.214, "250 K": 0.219, "300 K": 0.222, "400 K": 0.224, "500 K": 0.226, "600 K": 0.226}, "vibrational_entropy_at_300_k_j_per_k_and_mole_of_atoms": 48.9, "zero_point_energy_mev_per_atom": 19.1}, "vibrations": {"method": "Our sums over the same harmonic r²SCAN+rVV10 modes and Allen–Feldman diffusivities of our DFT code, with the cells pooled. A participation ratio is 1 where all atoms share a mode's energy equally.", "known_error": "They weren't checked against measurements. In four cells of various glasses, VASP's wavenumbers agreed within about 5 cm⁻¹ (root mean square). So small a cell describes the lowest band poorly, and overstates a localised mode's participation ratio.", "columns": ["per cent of the modes", "their mean diffusivity in mm²/s", "per cent of the conductivity at 300 K", "their mean participation ratio at Γ", "per cent of the infrared intensity at Γ, by the Born charges of cells 3 and 5"], "by_wavenumber_per_cm": {"0 to 20": [4.2, 0.403, 15.7, 0.41, 2.2], "20 to 40": [13.1, 0.245, 29.4, 0.48, 6.2], "40 to 60": [15.5, 0.174, 24.6, 0.47, 9.0], "60 to 80": [14.9, 0.121, 16.4, 0.42, 10.8], "80 to 100": [10.7, 0.074, 7.2, 0.31, 14.6], "100 to 120": [6.8, 0.039, 2.4, 0.17, 6.8], "120 to 140": [4.7, 0.023, 0.9, 0.1, 6.4], "140 to 160": [7.0, 0.022, 1.3, 0.13, 9.3], "160 to 180": [7.1, 0.019, 1.2, 0.11, 9.4], "180 to 200": [5.1, 0.01, 0.4, 0.07, 8.8], "200 to 220": [4.6, 0.01, 0.4, 0.08, 6.9], "220 to 240": [2.9, 0.004, 0.1, 0.06, 4.4], "240 to 260": [2.3, 0.004, 0.1, 0.05, 2.7], "260 to 280": [1.0, 0.001, 0.0, 0.04, 2.6], "300 to 320": [0.1, 0.0, 0.0, 0.02, 0.0]}}, "run_times": ["r²SCAN+rVV10 relaxation, perturbation theory and Allen–Feldman sums in our DFT code, 4 runs (98 to 102 atoms): 1,200 to 3,642 s each on 16 vCPUs (AMD EPYC).", "r²SCAN+rVV10 relaxation, perturbation theory with a field and Allen–Feldman sums in our DFT code, 2 runs (98 atoms): 2,971 to 3,054 s each on 16 vCPUs (AMD EPYC)."]}